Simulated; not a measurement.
{"formula": "AgGe2Te3", "space_group": "Immm", "property": "relaxed structure and formation energy", "method": {"name": "r²SCAN+rVV10", "program": "dft", "known_error": "On compounds with a large volume per atom in our tests, it missed measured formation enthalpies by 0.06 eV per atom and volumes by 1.7% on average. Its competing phases and elements may have used any of our builds. Put on one zero, their energies agreed within 0.13 meV per atom in nine of ten, but about one magnetic run in fifty ended in another state."}, "notes": ["A learned potential took the relaxation's first steps, and DFT finished it. No distortion of lower symmetry was looked for, except any that an order of spins or orbitals brings, so the crystal may be unstable against one.", "The values with spin–orbit coupling rest on a further run, with no atom moved. All the others leave it out.", "The hull is built from a list of measured and predicted phases of these elements, in the same method. Most of those were relaxed by a learned potential and then loosely by DFT, which in a few left the potential's cell as it was.", "In our tests the cohesive energies of 22 transition metals missed by 0.4 eV per atom on average, and a compound carries its elements' errors in proportion.", "The states at the Fermi level are averaged over about 0.1 eV.", "A label such as Te1 counts that element's sites, in the structure's order.", "The formation energy is relative to fcc Ag, diamond Ge and trigonal Te.", "Our list of phases has no other structure of this formula, so none was compared."], "structure": {"cell": {"a": 4.164, "b": 5.817, "c": 12.468}, "sites": [["Ag", "2a", 0, 0, 0], ["Ge", "4i", 0, 0, 0.3307], ["Te", "2d", 0.5, 0, 0.5], ["Te", "4j", 0.5, 0, 0.1696]], "relaxed_in": "r²SCAN+rVV10", "before_relaxation": {"source": "a calculated one from the Alexandria database", "space_group": "Immm", "cell": {"a": 4.214, "b": 5.88, "c": 12.615}, "sites": [["Ag", "2a", 0, 0, 0], ["Ge", "4i", 0, 0, 0.3314], ["Te", "2d", 0.5, 0, 0.5], ["Te", "4j", 0.5, 0, 0.1687]]}}, "values": {"formation_energy_eV_per_atom": -0.043, "energy_above_hull_meV_per_atom": 24, "cohesive_energy_eV_per_atom": 3.18, "band_gap_eV": 0.0, "states_at_fermi_level_per_eV_per_atom": 0.41, "unenhanced_sommerfeld_coefficient_mJ_per_K2_per_mol_of_atoms": 0.97, "density_g_per_cm3": 6.99, "volume_Å3_per_atom": 25.17, "magnetic_order": "none", "formation_energy_with_spin_orbit_eV_per_atom": -0.038, "band_gap_with_spin_orbit_eV": 0.0, "states_at_fermi_level_with_spin_orbit_per_eV_per_atom": 0.4, "dimensions_of_bonding": 3, "is_polar": false, "nearest_neighbours_Å": {"Ge–Te": 2.89, "Ag–Te": 2.91}, "neighbours": {"Ag": "6 Te (2 at 2.91 and 4 at 2.97 Å) [AgTe₆ octahedron]", "Ge": "6 Te (2 at 2.89, 2 at 2.91 and 2 at 2.96 Å) [GeTe₆ octahedron]", "Te1": "2 Ag at 2.91 Å and 4 Ge at 2.96 Å", "Te2": "4 Ge (2 at 2.89 and 2 at 2.91 Å) and 2 Ag at 2.97 Å"}, "lowest_mixture_of_other_formulas": [{"formula": "GeTe", "space_group": "R-3m", "share_of_atoms": 0.625, "formation_energy_eV_per_atom": -0.069, "structure_is_from": "Alexandria"}, {"formula": "Ag8GeTe6", "space_group": "Pna2_1", "share_of_atoms": 0.312, "formation_energy_eV_per_atom": -0.076, "structure_is_by_analogy": true}, {"formula": "Te", "share_of_atoms": 0.062}], "energy_above_that_mixture_meV_per_atom": 24}, "notes_on_the_results": {"notes": ["Through its 6 Te, Ag shares edges with 2 Ag and 10 Ge, and corners with 2 Ag (Ag–Te–Ag 180°) and 4 Ge. Through its 6 Te, Ge shares edges with 5 Ag and 7 Ge, and corners with 2 Ag and 4 Ge (Ge–Te–Ge 180°).", "The relaxed crystal is itself among the listed phases, one from Alexandria.", "No lower state came from starting with parallel spins."]}, "run_times": {"relaxation_and_ground_state": ["The learned potential PET-MAD, first guess at the structure, which DFT may not use (6 atoms): 9 s on 4 vCPUs (AMD EPYC).", "r²SCAN+rVV10 single point, 4 runs (6 atoms): from 4 s (192 k-points, light settings) to 15 s (576 k-points) on 4 vCPUs, summing to 37 s.", "r²SCAN+rVV10 single point (6 atoms, 192 k-points, spin-polarised, light settings): 3 s on one H100 GPU.", "r²SCAN+rVV10 relaxation, 2 runs (6 atoms): 19 s (243 k-points, 6 steps) and 25 s (576 k-points, 4 steps) on 4 vCPUs (Intel Xeon 6975P-C).", "r²SCAN+rVV10 single point with band energies (6 atoms, 320 k-points, bands at 249 k-points): 34 s on 4 vCPUs (Intel Xeon).", "r²SCAN+rVV10 single point with density of states (6 atoms, 135 k-points, 1,080-point k-mesh for the density of states): 13 s on 4 vCPUs (Intel Xeon 6975P-C).", "r²SCAN+rVV10+SOC single point with density of states (6 atoms, 135 k-points, 1,080-point k-mesh for the density of states): 18 s on 16 vCPUs (Intel Xeon).", "Together these used 14 vCPU-minutes and 3 s of an H100."]}}